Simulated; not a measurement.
{"formula": "C3H9Cl3GaSb", "space_group": "Pnma", "property": "electric field gradients and quadrupole couplings", "method": {"name": "r²SCAN+rVV10", "program": "dft", "known_error": "In our tests on 74 crystals, 83 quadrupole couplings of various elements lay typically 10% from the measured ones, and within 25% four times in five, though small ones can be far off."}, "notes": ["The gradients are for atoms at rest. Vzz is the tensor's principal value of largest size. A coupling is the size of eQVzz/h, for the isotope's tabulated quadrupole moment Q (Stone, IAEA, INDC(NDS)-0833, 2021). A site's number counts its element's sites in the structure's order.", "Spin–orbit coupling is left out, which can move the gradients at and beside Sb. In our tests it moved some heavy elements' by next to nothing, and Bi's in Bi₂Se₃ by over half.", "Our tests had no ²H. Where water or a CH₃, NH₃ or NH₄ group turns, a measured coupling is an average, and can be far smaller.", "The remaining notes are on the crystal's structure and ground state.", "In a crystal of molecules, the gap in r²SCAN+rVV10 was typically 35 to 45% narrower than by G₀W₀ in our tests."], "caution": "Some of these results are doubtful; see the notes after them.", "values": {"sites": {"Ga": {"Vzz_1e21_V_per_m2": -1.7, "asymmetry": 0.9, "isotope": "69Ga", "quadrupole_coupling_size_MHz": 7.03, "highest_NQR_line_MHz": 3.96}, "Sb": {"Vzz_1e21_V_per_m2": -9.61, "asymmetry": 0.17, "isotope": "121Sb", "quadrupole_coupling_size_MHz": 126, "highest_NQR_line_MHz": 37.6}, "C1": {"Vzz_1e21_V_per_m2": 1.53, "asymmetry": 0.1}, "C2": {"Vzz_1e21_V_per_m2": 1.67, "asymmetry": 0.15}, "H1": {"Vzz_1e21_V_per_m2": 2.8, "asymmetry": 0.0, "isotope": "2H", "quadrupole_coupling_size_MHz": 0.193, "highest_NQR_line_MHz": 0.145}, "H2": {"Vzz_1e21_V_per_m2": 2.82, "asymmetry": 0.01, "isotope": "2H", "quadrupole_coupling_size_MHz": 0.195, "highest_NQR_line_MHz": 0.146}, "H3": {"Vzz_1e21_V_per_m2": 2.86, "asymmetry": 0.01, "isotope": "2H", "quadrupole_coupling_size_MHz": 0.198, "highest_NQR_line_MHz": 0.149}, "H4": {"Vzz_1e21_V_per_m2": 2.82, "asymmetry": 0.01, "isotope": "2H", "quadrupole_coupling_size_MHz": 0.195, "highest_NQR_line_MHz": 0.147}, "H5": {"Vzz_1e21_V_per_m2": 2.88, "asymmetry": 0.0, "isotope": "2H", "quadrupole_coupling_size_MHz": 0.199, "highest_NQR_line_MHz": 0.149}, "Cl1": {"Vzz_1e21_V_per_m2": 17.7, "asymmetry": 0.1, "Vzz_axis": "along c (towards a neighbouring Ga)", "isotope": "35Cl", "quadrupole_coupling_size_MHz": 35.0, "highest_NQR_line_MHz": 17.5}, "Cl2": {"Vzz_1e21_V_per_m2": 16.5, "asymmetry": 0.02, "Vzz_axis": "towards a neighbouring Ga", "isotope": "35Cl", "quadrupole_coupling_size_MHz": 32.7, "highest_NQR_line_MHz": 16.3}}}, "structure": {"cell": {"a": 15.304, "b": 9.827, "c": 6.343}, "sites": [["Ga", "4c", 0.0307, 0.25, 0.0154], ["Sb", "4c", 0.3728, 0.25, 0.3256], ["C", "4c", 0.272, 0.25, 0.5555], ["C", "8d", 0.1535, 0.5825, 0.6256], ["H", "4c", 0.2092, 0.25, 0.4747], ["H", "8d", 0.105, 0.5822, 0.5004], ["H", "8d", 0.149, 0.4887, 0.7155], ["H", "8d", 0.2191, 0.5961, 0.5621], ["H", "8d", 0.2211, 0.6591, 0.152], ["Cl", "4c", 0.0302, 0.25, 0.6715], ["Cl", "8d", 0.1014, 0.071, 0.1342]], "relaxed_in": "r²SCAN+rVV10", "starting_structure": "a measured one from the Crystallography Open Database"}, "ground_state": {"method": "r²SCAN+rVV10", "program": "dft", "energy_above_hull_meV_per_atom": 50, "magnetic_order": "none"}, "notes_on_the_results": {"notes": ["By Löwdin's projections, Cl1's p orbital along the axis of Vzz holds 1.62 electrons, and the two across it 1.92 each on average; Cl2's p orbital along the axis of Vzz holds 1.63 electrons, and the two across it 1.92 each on average. These counts move charge from anions to cations, so they compare only between sites with like neighbours, and to about 0.03 electron. In our tests such counts followed large changes of a gradient, but not always those of about 10%.", "Where the asymmetry is near 1, Vzz's sign and axis say little."]}, "run_times": {"this_property": ["r²SCAN+rVV10 single point with electric field gradients (68 atoms, 40 k-points): 49 s on 16 vCPUs (Intel Xeon).", "r²SCAN+rVV10 single point (68 atoms, 40 k-points): 70 s on 16 vCPUs (Intel Xeon).", "Together these used 32 vCPU-minutes."]}}